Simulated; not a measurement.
{"what": "Modifying a surface, as before an etch: added HCl, on hydroxylated wurtzite ZnO(0001), with 5.6 bridging OH per nm²", "coverage": "8 HCl molecules in the cell, which is 7.4 per nm², or 2/3 for each (1×1) cell of the unreconstructed face", "series": "The coverage changes, through 1, 2, 4, 6 and 8 in the cell.", "method": "Plane-wave PAW DFT in our DFT code, with a smooth cutoff centred on 570 eV, a Γ-centred 2×2 mesh, a dipole correction, and Gaussian smearing of 0.02 eV, extrapolated to zero. Slabs and gases were relaxed in r²SCAN+rVV10. RPBE, rev-vdW-DF2 and HSE06 are single points on the r²SCAN+rVV10 structures and lattice, and of those only rev-vdW-DF2 has dispersion. The cell keeps the untreated lattice, so a modified layer can be strained. Energies have no zero-point, thermal or spin–orbit terms, and none is a barrier. Each slab's energy had a search for lower electronic states, spin-polarised ones included (a lighter one in HSE06). Each gas is the lowest of a few shapes, in each functional's own lowest spin, which needn't be the measured ground state.", "starting_surface": "Zn₄₈H₁₂O₅₄, over 108.1 Å². The slab was cut from the bulk crystal, with 4 bilayers, of which the lowest 2 are held. It has one OH for every two top Zn, at places that were sought with the learned potential PET-MAD and ranked in r²SCAN+rVV10. Its back has H on half of the O, which fills its bands. The slab is undoped, so the field of the crystal's spontaneous polarisation isn't screened by carriers.", "search": "Basin hopping with short anneals, on the learned potentials PET-MAD-XS and PET-MAD-S (1.6), which have no spin, tried 15,012 structures, with the added atoms on the surface, in its bonds and beneath it. From the lowest, 400 more were tried on another learned potential. The lowest structures with other added elements were also tried here, first on a learned potential. The surface's own atoms could move, but none was added or lost. A structure didn't count if a molecule had come off (but for a hydride that hydrogen bonds hold), if two like added atoms had bonded, if one lay among the held atoms, or if it stood over 6 Å above the starting top. DFT calculated 20 of them and relaxed 14, with PET-MAD-S choosing the optimiser's steps. The lowest in this cell needn't be the real surface's form, nor one that it can reach.", "known_errors": "This surface's values haven't been checked against measurements. On elemental metals, r²SCAN+rVV10 overbound 14 measured adatoms by a mean 12% of their bonds (0.41 eV), and RPBE erred by 5%. Against nine measured enthalpies of reactions among main-group gases, the bare electronic energies were off by a mean 2% (0.16 eV) in r²SCAN+rVV10, 8% in RPBE, 5% in rev-vdW-DF2 and 2% in HSE06. Against four of tungsten's fluorides, which also lack spin–orbit coupling, r²SCAN+rVV10 overbound by a mean 7% (0.9 eV). Removal energies haven't been checked against measurements, and aren't etch rates. They can jump by several eV between coverages, with how well the hole heals. Of about 1,600 whose remaining atoms another calculation also reached, a fifth were over 10% lower with the rest in its lowest known form. RPBE's removal energies can be far below the others'. In one test each on Si, TiN and HfO₂, relaxing the slabs in RPBE at its own volume raised them by 1, 5 and 19% (up to 0.65 eV), which closed under a fifth of that difference. A second search, twice as hard and from another seed, ended over 0.05 eV a cell above or below the first in 3 of 78 plain overlayers, and in 33 of 76 rebuilt layers. Those 33 differed by a median 3% of the mean reaction energy (0.04 eV), and four by over 10%. On the same structures and one k-point, VASP differed from our DFT code by a mean 0.7% in both 173 reaction energies (0.01 eV) and 100 removal energies (0.03 eV). Lower structures can still have been missed. A rebuilt layer's shift of levels depends on the structure that its search ended in, which all the methods share. In 76 such layers a second search moved it by a mean 22% (0.24 eV) in r²SCAN+rVV10, and by up to 2 eV, with a change of sign. It moved 78 plain overlayers' shifts by a mean 4%, and seven of those by 0.05 to 0.5 eV.", "lowest_structure_in_r²SCAN+rVV10": "Back bonds broken in the cell: 12. Added atoms that lie beneath a neighbour, other than H on N, O or a halogen: 2. Atoms other than H, N, O, S and halogens that lie over 1.2 Å from the starting places that they best match: 4 Zn (up to 2.7 Å; 4 lifted by over 1.5 Å, and at most 2.7). Still whole: 0 of the 8 HCl. New bonds to the starting surface's terminal groups aren't counted, though those can take part.", "reaction_energies_eV (negative is downhill)": [{"reaction": "HCl(g) → HCl(surface, split or whole)", "mean_from_the_starting_surface": {"r²SCAN+rVV10": -1.66, "RPBE": -1.0, "rev-vdW-DF2": -1.46, "HSE06": -1.42}, "methods_on_its_sign": "they agree", "mean_from_6_to_8_in_the_cell": {"r²SCAN+rVV10": -0.53, "RPBE": -0.07, "rev-vdW-DF2": -0.29, "HSE06": -0.38}}], "taking_off_an_atom": {"about": "The energy to take one atom of the surface into the gas, alone or with ligands from within 5 Å. PET-MAD-S ranked up to 12 unlike atoms that have enough within that reach, mostly with only their own and the nearest others, and DFT relaxed what the easiest of those left behind. That had no further search, so each value is an upper bound on its reaction's energy in this cell. A lone atom was taken from a modified site. Bonds and moves are net changes, since a like atom can drop into the hole. Only these products were tried.", "from_this_surface": [{"leaves_as": "ZnCl₂(g)", "its_unpaired_electrons_in_r²SCAN+rVV10": 0, "energy_eV": {"r²SCAN+rVV10": 2.61, "RPBE": 0.98, "rev-vdW-DF2": 2.14, "HSE06": 1.84}, "methods_on_the_sign": "they agree", "bonds_cut": {"Zn–Cl": 2, "Zn–O": 2}, "net_bonds_gained_by_the_rest": {"Zn–O": 1, "Zn–Cl": 1}, "its_ligands": "It had 2 of its 2 ligands already.", "atoms_tried": 12, "largest_move_of_the_rest_Å": 1.55}, {"leaves_as": "H₂O(g)", "its_unpaired_electrons_in_r²SCAN+rVV10": 0, "energy_eV": {"r²SCAN+rVV10": 1.36, "RPBE": 0.37, "rev-vdW-DF2": 1.05, "HSE06": 0.92}, "methods_on_the_sign": "they agree", "bonds_cut": {"Zn–O": 3, "O–H": 1}, "its_ligands": "It had 1 of its 2 ligands, and took 1 from other atoms.", "atoms_tried": 10, "largest_move_of_the_rest_Å": 1.3}]}, "the_modified_layer": {"about": "All in r²SCAN+rVV10, as means over each group. For the surface's own atoms, two numbers are the values before and after the modification. Bonds are judged by distance. A back bond joins two of the starting surface's atoms, other than H and terminal groups, and counts as broken once it's 25% longer or another atom has gone into it. ICOHP (more negative for a stronger covalent bond, and not a bond energy) and the bond order ICOBI come from our DFT code's own, still provisional projection, and compare only between bonds of the same elements. Bader's charges are left out where their basins are in doubt. Löwdin's depend on the projection, and show only trends.", "added_atoms": [{"atoms": "4 Cl, bonded to 2 Zn", "height_over_those_Å": 1.39, "Bader_charge_e": -0.64, "Löwdin_charge_e": -0.61, "Cl–Zn": {"length_Å": 2.361, "range_Å": [2.21, 2.59], "ICOHP_eV": -1.64, "ICOBI": 0.24}}, {"atoms": "2 Cl, bonded to 2 Zn, with at least one of those over 0.6 Å above it", "height_over_those_Å": 0.64, "Bader_charge_e": -0.66, "Löwdin_charge_e": -0.56, "Cl–Zn": {"length_Å": 2.367, "range_Å": [2.28, 2.45], "ICOHP_eV": -1.46, "ICOBI": 0.19}}, {"atoms": "2 Cl, bonded to 3 Zn", "height_over_those_Å": 1.78, "Bader_charge_e": -0.69, "Löwdin_charge_e": -0.61, "Cl–Zn": {"length_Å": 2.572, "range_Å": [2.5, 2.66], "ICOHP_eV": -0.92, "ICOBI": 0.14}}, {"atoms": "8 H, bonded to 1 O", "height_over_those_Å": 0.28, "Bader_charge_e": 0.57, "Löwdin_charge_e": 0.36, "H–O": {"length_Å": 0.969, "ICOHP_eV": -9.62, "ICOBI": 0.78}}], "lowest_and_highest_added_atom_over_the_starting_top_Å": [-2.84, 2.04], "mean_distance_to_the_nearest_like_added_atom_Å": {"H": 2.62, "Cl": 3.6}, "the_surface's_atoms": [{"atoms": "6 O, bonded to 1 H of the added atoms", "rise_Å": 0.03, "Bader_charge_e": [-1.28, -1.24], "change_of_Löwdin_charge_e": 0.3, "back_bonds_an_atom": {"before": 4.0, "kept": 2.7, "broken": 1.3}, "kept_back_bonds": {"to": "Zn", "length_Å": [1.966, 2.053], "ICOHP_eV": [-2.04, -1.62], "ICOBI": [0.258, 0.2]}}, {"atoms": "2 lifted O, bonded to 1 H of the added atoms", "rise_Å": 2.65, "Bader_charge_e": [-1.27, -1.25], "change_of_Löwdin_charge_e": 0.22, "back_bonds_an_atom": {"before": 4.0, "kept": 2.0, "broken": 2.0}, "kept_back_bonds": {"to": "Zn", "length_Å": [2.0, 1.929], "ICOHP_eV": [-2.05, -2.06], "ICOBI": [0.28, 0.256]}}, {"atoms": "8 Zn, bonded to 1 Cl of the added atoms", "rise_Å": 0.17, "Bader_charge_e": [1.3, 1.32], "change_of_Löwdin_charge_e": 0.0, "back_bonds_an_atom": {"before": 4.2, "kept": 4.0, "broken": 0.2}, "kept_back_bonds": {"to": "O", "length_Å": [2.018, 2.052], "ICOHP_eV": [-1.85, -1.71], "ICOBI": [0.24, 0.215]}}, {"atoms": "2 lifted Zn, bonded to 1 Cl of the added atoms", "rise_Å": 2.17, "Bader_charge_e": [1.34, 1.3], "change_of_Löwdin_charge_e": 0.0, "back_bonds_an_atom": {"before": 5.0, "kept": 3.0, "broken": 2.0}, "kept_back_bonds": {"to": "O", "length_Å": [2.155, 1.966], "ICOHP_eV": [-1.41, -1.95], "ICOBI": [0.189, 0.249]}}, {"atoms": "2 Zn, bonded to 2 Cl of the added atoms", "rise_Å": 0.41, "Bader_charge_e": [1.34, 1.35], "change_of_Löwdin_charge_e": 0.0, "back_bonds_an_atom": {"before": 5.0, "kept": 4.0, "broken": 1.0}, "kept_back_bonds": {"to": "O", "length_Å": [2.108, 2.109], "ICOHP_eV": [-1.51, -1.45], "ICOBI": [0.198, 0.183]}}, {"atoms": "2 lifted Zn, bonded to 2 Cl of the added atoms", "rise_Å": 2.72, "Bader_charge_e": [1.29, 1.26], "change_of_Löwdin_charge_e": -0.02, "back_bonds_an_atom": {"before": 4.0, "kept": 2.0, "broken": 2.0}, "kept_back_bonds": {"to": "O", "length_Å": [2.021, 1.971], "ICOHP_eV": [-1.95, -1.79], "ICOBI": [0.265, 0.223]}}], "broken_back_bonds_in_the_cell": 12}, "levels_eV": {"about": "The edges are the highest filled and lowest empty levels on the mesh, from the vacuum over the top face. The whole slab's are often states of its untreated back. They are a thin slab's, which may be surface states, and aren't the bulk's ionisation energy or electron affinity.", "edges": {"r²SCAN+rVV10": {"before": {"whole_slab": [-4.23, -2.66]}, "after": {"whole_slab": [-6.86, -5.0]}}, "HSE06": {"before": {"whole_slab": [-5.0, -2.15]}, "after": {"whole_slab": [-7.78, -4.63]}}}, "rise_of_the_vacuum_level_over_the_held_atoms'_potential": {"r²SCAN+rVV10": 2.58, "RPBE": 2.48, "rev-vdW-DF2": 2.43, "HSE06": 2.74}}, "other_structures": {"others_that_r²SCAN+rVV10_relaxed_to_within_0.01_to_0.2_eV_a_cell": 7, "some_with_other_sites_or_bonds (which needn't be the next lowest)": [{"r²SCAN+rVV10_energy_above_this_one_eV_a_cell": 0.09, "added_atoms": "8 H bonded to 1 O; 4 Cl bonded to 1 Zn; 4 Cl bonded to 2 Zn. Broken bonds of the surface's own: 18."}]}, "structure": {"about": "Relaxed in r²SCAN+rVV10, in Cartesian Å, and without its 54 deepest atoms.", "cell": [[11.174, 0.0, 0.0], [-5.587, 9.677, 0.0], [0.0, 0.0, 31.0]], "added": ["Cl -0.59 5.47 15.70", "Cl 4.96 5.39 15.67", "H 8.32 3.96 14.13", "Cl -3.32 8.08 14.01", "H 2.67 3.93 13.97", "Cl 2.29 8.04 13.96", "Cl 8.17 1.71 13.49", "Cl 2.58 1.74 13.48", "H 1.66 3.96 11.23", "H 7.00 3.96 11.10", "Cl -3.61 6.34 11.01", "H 3.97 7.45 11.01", "Cl 1.86 6.36 10.97", "H -1.62 7.42 10.96", "H 3.59 5.29 10.84", "H -0.08 4.39 10.82"], "others": ["Zn -2.00 6.30 14.05", "Zn 3.61 6.25 14.00", "H -0.52 9.64 13.83", "H 5.12 9.63 13.83", "H -0.56 2.72 13.79", "H 5.05 2.69 13.79", "Zn 0.51 4.93 13.74", "Zn 6.15 4.88 13.73", "O 8.05 4.76 13.66", "O 2.41 4.78 13.57", "O -0.29 3.25 13.03", "O 5.34 3.20 13.03", "O -0.38 9.67 12.88", "O 5.24 9.66 12.87", "O -0.46 6.39 12.79", "O 5.20 6.36 12.78", "Zn 0.62 8.19 12.00", "Zn 6.25 8.17 11.97", "H -0.73 5.93 11.96", "H 5.01 5.88 11.94", "Zn 0.72 1.54 11.80", "Zn 6.34 1.52 11.80", "Zn 9.28 3.15 11.69", "Zn 3.81 3.07 11.66", "Zn 9.18 0.12 11.66", "Zn 3.58 0.10 11.64", "O 1.75 9.61 10.99", "O -3.84 9.63 10.98", "O 1.86 3.10 10.84", "O 7.42 3.12 10.83", "O 10.15 1.62 10.78", "O 4.61 1.56 10.75", "O 4.39 4.76 10.74", "O -0.99 4.69 10.72", "O 4.55 8.16 10.71", "O -1.05 8.16 10.70", "Zn 1.79 9.64 9.04", "Zn -3.80 9.64 9.03", "Zn 10.15 1.58 8.86", "Zn 7.39 3.14 8.84", "Zn 1.80 3.15 8.84", "Zn 4.57 1.57 8.83", "Zn 4.59 4.78 8.78", "Zn -1.07 4.81 8.76", "Zn 7.38 6.43 8.74", "Zn 4.56 8.08 8.74", "Zn -1.02 8.09 8.74", "Zn 1.79 6.42 8.67", "O 0.86 1.55 8.23", "O 6.45 1.54 8.22", "O 6.46 4.78 8.22", "O 6.45 8.05 8.22", "O 0.85 4.78 8.22", "O 0.87 8.06 8.21", "O 3.59 9.67 8.16", "O -2.01 9.66 8.15", "O 3.67 6.42 8.14", "O 3.63 3.19 8.14", "O 9.21 3.19 8.14", "O -1.94 6.44 8.13"]}, "beyond_DFT": {"method": "The RPA is exact exchange and the random-phase approximation's correlation on PBEsol's orbitals, in our DFT code, as single points without spin on the r²SCAN+rVV10 structures, and rSE adds renormalised single excitations. The slabs have one shifted k-point, or 2×2 where that needed a large correction, and 10 Å or more of vacuum, and the response a cutoff of 200 eV, with our DFT code's own corrections for the mesh and that cutoff. A 2×2 mesh moved three such energies by at most 2%, and six with large corrections by 1 to 22% (about 0.02 eV at most). 400 eV moved three on Si(100) by about 1%. These values haven't been checked against measurements.", "k_mesh": "1×1", "reaction": "HCl(g) → HCl(surface, split or whole)", "mean_from_the_starting_surface_eV": {"RPA": -1.42, "RPA+rSE": -1.44}}, "run_times": ["r²SCAN+rVV10 relaxation of the starting surface in our DFT code, with other functionals' single points (114 atoms): 723 s on 16 vCPUs (AMD EPYC).", "r²SCAN+rVV10 relaxations of a gas in our DFT code, with other functionals' single points, 3 runs (2 to 3 atoms): 291 to 800 s each on 8 vCPUs (AMD EPYC).", "r²SCAN+rVV10 relaxations with the treatment undone, in our DFT code (114 atoms): 96 s on 16 vCPUs (AMD EPYC).", "HSE06 single points in our DFT code, from r²SCAN+rVV10's states, 2 runs (114 to 130 atoms): 49 to 81 s each on one H200.", "basin hopping on the learned potentials PET-MAD-XS and PET-MAD-S (1.6), 2 runs (130 atoms): 4,292 to 5,272 s each on 16 vCPUs (AMD EPYC).", "random changes to structures, with no calculation, 2 runs: 12 to 13 s each on 4 vCPUs (AMD EPYC).", "relaxations with a learned potential, and not DFT, 3 runs (130 atoms): 2 to 45 s each on one shared H100.", "r²SCAN+rVV10 relaxations of a coverage's candidates in our DFT code, with other functionals' single points (130 atoms): 3,622 s on 16 vCPUs (AMD EPYC).", "r²SCAN+rVV10 relaxations of the surfaces that products leave behind, in our DFT code, with other functionals' single points (127 atoms): 873 s on 16 vCPUs (AMD EPYC).", "the RPA on PBEsol's orbitals, in our DFT code, 2 runs (114 to 130 atoms): 45 to 47 s each on one H200.", "the RPA on PBEsol's orbitals, in our DFT code (2 atoms): 12 s on one H100."]}